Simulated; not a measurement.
{"formula": "Mg6Ni", "space_group": "P-1", "property": "relaxed structure and formation energy", "method": {"name": "r²SCAN", "program": "dft", "known_error": "On alloys and other crystals with few anions or none in our tests, it missed measured formation enthalpies by 0.05 eV per atom and volumes by 1.5% on average. Its competing phases and elements may have used any of our builds. Put on one zero, their energies agreed within 0.13 meV per atom in nine of ten, but about one magnetic run in fifty ended in another state."}, "notes": ["A learned potential took the relaxation's first steps, and DFT finished it. No distortion of lower symmetry was looked for, except any that an order of spins or orbitals brings, so the crystal may be unstable against one.", "The hull is built from a list of measured and predicted phases of these elements, in the same method. Most of those were relaxed by a learned potential and then loosely by DFT, which in a few left the potential's cell as it was.", "In our tests the cohesive energies of 22 transition metals missed by 0.4 eV per atom on average, and a compound carries its elements' errors in proportion.", "The states at the Fermi level are averaged over about 0.1 eV.", "A label such as Mg1 counts that element's sites, in the structure's order.", "The formation energy is relative to hcp Mg and ferromagnetic fcc Ni.", "Our list of phases has no other structure of this formula, so none was compared."], "values": {"formation_energy_eV_per_atom": -0.021, "energy_above_hull_meV_per_atom": 31, "cohesive_energy_eV_per_atom": 2.15, "band_gap_eV": 0.0, "states_at_fermi_level_per_eV_per_atom": 0.31, "unenhanced_sommerfeld_coefficient_mJ_per_K2_per_mol_of_atoms": 0.72, "density_g_per_cm3": 2.47, "volume_Å3_per_atom": 19.6, "magnetic_order": "none", "dimensions_of_bonding": 3, "is_polar": false, "nearest_neighbours_Å": {"Mg–Ni": 2.64}, "neighbours": {"Mg1 and Mg5": "1 Ni at 2.64 Å and 10 Mg at 2.98 to 3.18 Å", "Mg2": "1 Ni at 2.74 Å and 13 Mg at 3.04 to 3.66 Å", "Mg3 and Mg4": "2 Ni at 2.67 to 2.72 Å and 10 Mg at 2.99 to 3.19 Å [distorted anticuboctahedron]", "Mg6": "1 Ni at 2.67 Å and 11 Mg (10 at 3.00 to 3.14 and 1 at 3.56 Å)", "Ni": "8 Mg at 2.64 to 2.74 Å [cube]"}, "shortest_distances_of_other_pairs_Å": {"Ni–Ni": 3.31}, "lowest_mixture_of_other_formulas": [{"formula": "Mg", "share_of_atoms": 0.571}, {"formula": "Mg2Ni", "space_group": "P6_222", "share_of_atoms": 0.429, "formation_energy_eV_per_atom": -0.123, "structure_is_from": "the Materials Project"}], "energy_above_that_mixture_meV_per_atom": 31}, "structure": {"cell": {"a": 5.645, "b": 5.69, "c": 8.699, "alpha": 80.72, "beta": 87.36, "gamma": 84.75}, "sites": [["Mg", "2i", 0.0576, 0.2726, 0.2526], ["Mg", "2i", 0.1596, 0.8046, 0.1248], ["Mg", "2i", 0.1926, 0.3324, 0.5879], ["Mg", "2i", 0.2992, 0.8378, 0.4715], ["Mg", "2i", 0.3086, 0.3866, 0.934], ["Mg", "2i", 0.4166, 0.9155, 0.8055], ["Ni", "2i", 0.4344, 0.473, 0.3204]], "relaxed_in": "r²SCAN", "before_relaxation": {"source": "a calculated one from the Open Quantum Materials Database", "space_group": "P-1", "cell": {"a": 5.655, "b": 5.723, "c": 8.722, "alpha": 80.88, "beta": 87.33, "gamma": 84.43}, "sites": [["Mg", "2i", 0.0573, 0.2719, 0.253], ["Mg", "2i", 0.1581, 0.8048, 0.1256], ["Mg", "2i", 0.1937, 0.3327, 0.5872], ["Mg", "2i", 0.2977, 0.8377, 0.472], ["Mg", "2i", 0.3064, 0.3881, 0.9355], ["Mg", "2i", 0.4156, 0.9174, 0.8066], ["Ni", "2i", 0.4349, 0.4731, 0.318]]}}, "notes_on_the_results": {"notes": ["The relaxed crystal is itself among the listed phases, one from OQMD.", "No lower state came from starting with parallel or opposed spins."]}, "run_times": {"relaxation_and_ground_state": ["The learned potential PET-OMat, first guess at the structure, which DFT may not use (14 atoms): 7 s on 4 vCPUs (AMD EPYC).", "r²SCAN single point, 7 runs: from 13 s (14 atoms, 144 k-points, light settings) to 79 s (14 atoms, 120 k-points, spin-polarised, light settings) on 4 vCPUs, summing to 4.5 min.", "r²SCAN single point (14 atoms, 360 k-points): 3 s on one H100 GPU.", "r²SCAN single point, 3 runs (28 atoms, spin-polarised, light settings): from 21 s (60 k-points) to 23 s (72 k-points) on 16 vCPUs, summing to 66 s.", "r²SCAN relaxation, 2 runs (14 atoms): 19 s (168 k-points, 5 steps) and 28 s (360 k-points, 4 steps) on 16 vCPUs (AMD EPYC).", "r²SCAN single point with band energies (14 atoms, 168 k-points, bands at 454 k-points): 51 s on 16 vCPUs (Intel Xeon).", "Together these used 62 vCPU-minutes and 3 s of an H100."]}}